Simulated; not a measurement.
{"formula": "Cs5P5Se12", "space_group": "P-4", "property": "relaxed structure and ground state", "method": {"name": "revPBE", "program": "dft", "in_general": "The crystal is relaxed with density functional theory in a plane-wave PAW code, using revPBE, a GGA functional, with spin. DFT starts from a learned potential's guess (PET-MAD or PET-OMat) where that lies near the starting structure, and from the starting structure too where the guess goes far. A few collinear magnetic orders are tried wherever a moment survives, and the relaxation keeps the starting symmetry unless such an order lowers it. All this is at 0 K, for perfectly ordered crystals, without zero-point energy, spin–orbit coupling, a Hubbard U or long-range dispersion forces."}, "values": {"volume_Å3_per_atom": 40.23, "density_g_per_cm3": 3.32, "formation_energy_eV_per_atom": -0.605, "band_gap_eV": 1.65, "least_direct_gap_eV": 1.73, "magnetic_order": "none"}, "structure": {"cell": {"a": 14.817, "c": 8.062}, "sites": [["Cs", "2e", 0, 0, 0.2489], ["Cs", "4h", 0.0333, 0.3158, 0.2526], ["Cs", "4h", 0.3052, 0.343, 0.7187], ["P", "2g", 0, 0.5, 0.7376], ["P", "4h", 0.1083, 0.7393, 0.7428], ["P", "4h", 0.1941, 0.6071, 0.7297], ["Se", "4h", 0.031, 0.3209, 0.7359], ["Se", "4h", 0.1198, 0.5198, 0.9273], ["Se", "4h", 0.1419, 0.8191, 0.5215], ["Se", "4h", 0.1387, 0.8093, 0.9754], ["Se", "4h", 0.1674, 0.5432, 0.4908], ["Se", "4h", 0.3329, 0.624, 0.8016]], "relaxed_in": "revPBE", "starting_structure": "a measured one from the Crystallography Open Database", "before_relaxation": {"space_group": "P-4", "cell": {"a": 13.968, "c": 7.546}, "sites": [["Cs", "2e", 0, 0, 0.2477], ["Cs", "4h", 0.0355, 0.324, 0.2544], ["Cs", "4h", 0.3124, 0.3453, 0.7288], ["P", "2g", 0, 0.5, 0.754], ["P", "4h", 0.1125, 0.7436, 0.7463], ["P", "4h", 0.1994, 0.6076, 0.7322], ["Se", "4h", 0.0355, 0.3129, 0.7479], ["Se", "4h", 0.1275, 0.5222, 0.9526], ["Se", "4h", 0.1473, 0.822, 0.5089], ["Se", "4h", 0.1492, 0.8144, 0.991], ["Se", "4h", 0.1651, 0.5356, 0.4867], ["Se", "4h", 0.3466, 0.6302, 0.7868]]}}, "measured": ["Measured at 292 K: a = 13.968 Å and c = 7.546 Å (Chung et al., Chemical Communications, 2007; COD 7102351). The relaxed volume is 20.2% larger. In the measured cell, the relaxed fractional coordinates put every atom within 0.24 Å of its measured place."], "notes_on_the_results": {"notes": ["Relaxed Cs₅P₅Se₁₂: space group P-4, 44 atoms in the primitive cell, 40.23 Å³ per atom, 3.32 g/cm³", "Neighbours: Cs1 has 8 Se at 3.88 to 4.13 Å and 2 Cs at 4.01 and 4.05 Å [distorted CsSe₈ cube; 2 more Se at 4.78 Å]. Cs2 has 10 Se at 3.84 to 4.36 Å [1 more Se at 5.10 Å]. Cs3 has 9 Se at 3.83 to 4.33 Å [1 more Se at 5.08 Å]. P1 has 4 Se (2 at 2.36 and 2 at 2.69 Å, the nearest two 99° apart). P2 and P3 have 3 Se at 2.15 to 2.33 Å and 1 P at 2.34 Å. Se1 has 2 P at 2.25 and 2.69 Å (104° apart) and 3 Cs (1 at 3.90, 1 at 4.08 and 1 at 4.17 Å). Se2 has 2 P at 2.33 and 2.36 Å (89° apart) and 3 Cs (1 at 4.15, 1 at 4.20 and 1 at 4.24 Å). Se3 and Se4 have 1 P at 2.19 to 2.20 Å and 5 Cs at 3.84 to 4.26 Å. Se5 has 1 P at 2.18 Å and 4 Cs at 3.83 to 4.36 Å. Se6 has 1 P at 2.15 Å and 3 Cs (1 at 4.01, 1 at 4.24 and 1 at 4.33 Å). The shortest Cs–P distance is 4.18 Å.", "Formation energy: −0.605 eV per atom, from bcc Cs (space group Im-3m), black P (space group Cmce; measured enthalpies usually start from red P or else from white P, which lies higher) and trigonal Se (space group P3_121).", "Magnetism: no moments survive from a start with parallel spins.", "Band gap (revPBE): 1.65 eV, indirect, from Γ to M. At their nearest, the two edges' k-points lie 0.30 Å⁻¹ apart. The least direct gap is 1.73 eV, at M."]}, "run_times": {"this_calculation": ["The learned potential PET-MAD, first guess at the structure, which DFT may not use (44 atoms): 14 s on 4 vCPUs (AMD EPYC).", "revPBE single point (44 atoms, 8 k-points, spin-polarised): 6.5 min on 4 vCPUs (Intel Xeon).", "revPBE relaxation, 3 runs (44 atoms): from 37 s (8 k-points, 9 steps) to 83 s (8 k-points, 6 steps) on 16 vCPUs (AMD EPYC), summing to 3.0 min.", "revPBE single point with band energies, 2 runs (44 atoms, 8 k-points): 73 s (bands at 47 k-points) and 90 s (bands at 28 k-points) on 16 vCPUs (AMD EPYC).", "Together these used 2.0 vCPU-hours."]}}